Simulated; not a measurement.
{"formula": "Cs2MnSnBr6", "space_group": "Fm-3m", "property": "Mössbauer parameters", "of": {"nucleus": "119Sn"}, "method": {"name": "r²SCAN+rVV10", "program": "dft", "known_error": "In our tests its isomer shifts missed 27 measured ones by 0.12 mm/s on average, and its splittings were typically a quarter off, and too large for tin(II)."}, "notes": ["The parameters are for atoms at rest. Velocities are for the γ ray of 23.87 keV. They are calculated without the U, on the structure and in the magnetic order that r²SCAN+U+rVV10 gave. The splitting has the sign of eQVzz, for the excited level's tabulated quadrupole moment Q of −132 mb (Stone, IAEA, INDC(NDS)-0833, 2021).", "The hyperfine field rests on the calculated magnetic order, leaves out its orbital and dipolar parts, and isn't given as a value. At Sb in Pd₂MnSb it was 15% too large (Phys. Rev. C 13, OSTI 7362589).", "The isomer shift is against CaSnO₃ or SnO₂, from the density at the nucleus by a straight line that is fitted to the measured shifts of 27 sites. How well it ranks similar crystals hasn't been tested.", "Spin–orbit coupling is left out, which can move the gradients at and beside Sn. In our tests it moved some heavy elements' by next to nothing, and Bi's in Bi₂Se₃ by over half.", "The gradients are those of the magnetic state, whose order, uneven filling of the orbitals or slight distortion can give a site a gradient or an asymmetry that the structure's symmetry forbids.", "The remaining notes are on the crystal's structure and ground state.", "In our tests on five chlorides and bromides, the gap in r²SCAN with a U was up to 1.5 eV too narrow.", "r²SCAN+U+rVV10 can choose the wrong magnetic order, or give one to a crystal that really has none."], "values": {"sites": {"Sn": {"isomer_shift_mm_per_s": 4.15, "quadrupole_splitting_mm_per_s": 0.03, "Vzz_1e21_V_per_m2": -0.32, "asymmetry": 0, "Vzz_axis": "along ⟨111⟩", "contact_hyperfine_field_T": null}}}, "structure": {"cell": {"a": 11.146}, "sites": [["Cs", "8c", 0.25, 0.25, 0.25], ["Mn", "4a", 0, 0, 0], ["Sn", "4b", 0.5, 0.5, 0.5], ["Br", "24e", 0.2394, 0, 0]], "relaxed_in": "r²SCAN+U+rVV10 (U = 1.7 eV on Mn)", "starting_structure": "a calculated one from the Alexandria database"}, "ground_state": {"method": "r²SCAN+U+rVV10", "program": "dft", "energy_above_hull_meV_per_atom": 17, "magnetic_order": "antiferromagnetic"}, "notes_on_the_results": {"notes": ["At Sn the calculation gives a contact hyperfine field of zero.", "By Löwdin's projections, Sn's valence shell holds 1.93 s and 1.46 p electrons, of which the p orbital along the axis of Vzz holds 0.49 electrons, and the two across it 0.49 each on average. These counts move charge from anions to cations, so they compare only between sites with like neighbours, and to about 0.03 electron. In our tests an imbalance of under 0.2 electron followed the gradient poorly. In a few test crystals an s electron was worth about +3.6 mm/s of shift, and a p electron −0.4.", "The structure's symmetry would allow no gradient at Sn, but the magnetic order, or a distortion too slight to be shown, breaks that symmetry."]}, "run_times": {"this_property": ["r²SCAN+rVV10 single point (20 atoms, 16 k-points, spin-polarised): 13 s on 4 vCPUs (Intel Xeon).", "r²SCAN+rVV10 single point (20 atoms, 64 k-points, spin-polarised): 13 s on 16 vCPUs (Intel Xeon).", "r²SCAN+rVV10 single point with electric field gradients (20 atoms, 64 k-points, spin-polarised): 31 s on 16 vCPUs (Intel Xeon).", "r²SCAN+rVV10 single point (20 atoms, 64 k-points, spin-polarised): 25 s on 16 vCPUs (AMD EPYC).", "Together these used 19 vCPU-minutes."]}}